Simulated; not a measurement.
{"formula": "FeNbO4", "space_group": "C2/m", "property": "electronic permittivity and Born charges", "method": {"name": "HSE06 perturbation theory, with the ions held, on the structure from r²SCAN+U (U = 2.5 eV on Fe), in its magnetic order and averaged over that order's domains", "program": "dft", "known_error": "In our tests of HSE06 on 15 magnetic insulators, beside four in which it gave no value or didn't finish, the electronic permittivity was typically 6% from the measured one, and no crystal's mean error was much over 10%, except in two compounds of Eu, whose values were 20 and 51% too high."}, "notes": ["The indices and the reflectance, at normal incidence, hold well below the gap and above the vibrations, and the polarisability is by Clausius and Mossotti's relation. A single permittivity is a mean over directions, and the single index and the reflectance follow from the mean electronic permittivity. The principal indices are listed lowest first, and the birefringence is their spread.", "Tensors have x along a and y in the plane of a and b, and a Born tensor is that of the atom at its site's listed position, with a row for each direction of the field. An element's sites are numbered in the structure's order.", "The structure's stability wasn't tested in HSE06.", "The remaining notes are on the crystal's structure and ground state.", "In our tests on oxides, the gap in r²SCAN with a U missed measured ones by 0.5 eV on average, and was about as often too wide as too narrow.", "r²SCAN+U can choose the wrong magnetic order, or give one to a crystal that really has none."], "structure": {"cell": {"a": 12.549, "b": 3.838, "c": 6.694, "beta": 107.55}, "sites": [["Fe", "4i", 0.1985, 0, 0.3103], ["Nb", "4i", 0.1032, 0, 0.7279], ["O", "4i", 0.054, 0, 0.3657], ["O", "4i", 0.137, 0, 0.0091], ["O", "4i", 0.2568, 0, 0.6472], ["O", "4i", 0.3651, 0, 0.2988]], "relaxed_in": "r²SCAN+U (U = 2.5 eV on Fe)", "starting_structure": "a calculated one from the Materials Project"}, "values": {"electronic_permittivity": 4.7, "refractive_index": 2.17, "principal_refractive_indices": [2.11, 2.187, 2.204], "birefringence": 0.093, "reflectance_below_the_gap": 0.136, "electronic_polarisability_Å3_per_formula_unit": 10.1, "electronic_permittivity_tensor": [[4.5, 0, 0.11], [0, 4.86, 0], [0.11, 0, 4.74]], "born_charges_e": [{"site": "Fe", "mean": 4.22, "tensor": [[4.33, 0, -0.39], [0, 3.8, 0], [0.01, 0, 4.54]]}, {"site": "Nb", "mean": 6.3, "tensor": [[5.58, 0, 0.88], [0, 7.05, 0], [0.33, 0, 6.29]]}, {"site": "O1", "mean": -2.64, "tensor": [[-4.52, 0, -0.74], [0, -1.02, 0], [-0.78, 0, -2.38]]}, {"site": "O2", "mean": -2.41, "tensor": [[-0.9, 0, -0.16], [0, -1.06, 0], [0.02, 0, -5.28]]}, {"site": "O3", "mean": -2.61, "tensor": [[-2.45, 0, 0.35], [0, -3.27, 0], [0.31, 0, -2.1]]}, {"site": "O4", "mean": -2.87, "tensor": [[-2.03, 0, 0.07], [0, -5.51, 0], [0.1, 0, -1.06]]}]}, "ground_state": {"method": "r²SCAN+U", "program": "dft", "energy_above_hull_meV_per_atom": 0, "magnetic_order": "antiferromagnetic"}, "run_times": {"this_property": ["HSE06 single point (24 atoms, 18 k-points, spin-polarised): 40 s on 16 vCPUs (AMD EPYC).", "HSE06 DFPT permittivity and Born charges with their ground state (24 atoms, 18 k-points, spin-polarised): 15 min on 32 vCPUs (AMD EPYC).", "Together these used 8.4 vCPU-hours."]}}